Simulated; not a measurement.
{"material": "amorphous Ni₅₂Hf₃₅Al₁₃", "family": "amorphous metals", "design": {"base": "Ni", "second": "Hf", "second_percent": 35, "third": "Al", "third_percent": 13, "fourth": null, "fourth_percent": 0}, "nominal_atomic_percent": {"Al": 13.0, "Hf": 35.0, "Ni": 52.0}, "method": "One cell of this glass, which learned potentials quenched from the melt and DFT then relaxed. One cell's values scatter about the glass's. So fast a quench leaves more disorder than a real glass has, and the composition may really crystallise or unmix. VASP then calculated the cells in r²SCAN at one k-point, without spin. A cell counts as relaxed if no force is over 0.15 eV/Å. For the moduli, our DFT code relaxed the atoms of this cell further, to a tolerance of 0.01 eV/Å, in r²SCAN at one k-point, at VASP's volume and with spin treated as in VASP. No atom moved by more than 0.06 Å. Our DFT code then relaxed the atoms again under each of six strains, at ±1%. A cell gives no moduli if an atom then moves by over 0.15 Å. One k-point is coarse for a metal, so a finer mesh could move the moduli either way. The moduli are Voigt's averages, an upper bound. Neighbours are counted within the mean of their solid-angle shells, and their means are over the atoms. The mean bond length is over all those pairs. The check against measurements used each kind of bond's median instead, and not this mean. The formation energy is from the elements' crystals and molecules, whose runs had their own cutoff and k-meshes, with no correction.", "check_against_measurements": {"summary": "Against measurements on amorphous metals, this method's mean error, and its root-mean-square error in a change, were: density 3% high and 9% (31 cases); Young's modulus 9% low and 17% (58 cases, and 2 with no value). Over amorphous materials of all sorts, they were 1% high and 2% for 50 bond lengths, and 1% high and 13% for 53 coordination numbers. No formation energy or thermal conductivity was compared. Magnetisations were compared almost only for alloys rich in Fe, Co and Ni. The spins start parallel, so a dilute alloy can keep a moment here and really be no ferromagnet, as Co₄₅Y₅₅ did, with 0.12 T. Moduli for which DFT relaxed the atoms under strain, as here, weren't compared with measurements. In those that were, a learned potential proposed how the atoms shift, which relaxes them less fully, and so gives stiffer values. So this record's method is probably further below measured moduli, on average, than that comparison shows.", "properties": {"density": {"bar": "missed, with an error in a change of 9%, against a bar of 5.5% and 80% for predicting no change", "least_change_taken_as_resolved": "10%"}, "Young's modulus": {"bar": "unchecked", "least_change_taken_as_resolved": "22%"}}}, "atoms_in_the_cell": {"Al": 12, "Hf": 34, "Ni": 50}, "density_g_per_cm3": 10.855, "youngs_modulus_gpa": 92.511, "mean_coordination": 12.125, "mean_bond_length_angstrom": 2.801, "formation_energy_ev_per_atom": -0.414, "bulk_modulus_gpa": 156.421, "shear_modulus_gpa": 33.006, "failures": [], "structure_from_the_learned_potential": {"cubic_cell_side_angstrom": 11.263, "positions_angstrom": {"Al": [[5.864, 9.588, 4.297], [11.261, 9.986, 5.393], [3.053, 5.248, 3.555], [3.999, 7.769, 11.017], [0.46, 8.486, 3.341], [0.039, 0.34, 9.358], [6.298, 2.836, 2.729], [10.765, 2.727, 6.185], [1.161, 4.876, 8.272], [3.739, 10.163, 7.742], [9.982, 7.42, 6.652], [3.96, 0.238, 2.649]], "Hf": [[5.683, 0.541, 8.743], [7.076, 1.716, 0.083], [8.46, 4.654, 6.583], [1.384, 6.362, 10.759], [5.919, 5.571, 8.168], [10.17, 8.013, 9.818], [8.508, 9.956, 6.226], [2.675, 0.96, 10.084], [7.908, 1.61, 6.969], [9.387, 8.349, 1.674], [2.403, 3.497, 5.845], [0.556, 1.497, 3.759], [1.536, 0.509, 6.912], [1.713, 9.311, 9.736], [8.4, 5.402, 10.13], [1.049, 3.999, 1.604], [5.527, 5.819, 1.98], [6.109, 8.713, 8.79], [4.829, 3.135, 9.586], [1.508, 6.78, 5.464], [5.071, 1.25, 5.441], [6.979, 7.267, 5.779], [3.047, 9.676, 4.934], [5.513, 4.438, 5.034], [9.955, 6.019, 3.841], [8.688, 1.163, 2.714], [0.09, 10.925, 0.812], [8.882, 4.01, 1.502], [9.954, 2.863, 8.947], [4.003, 3.056, 1.068], [8.625, 10.746, 9.405], [3.276, 7.103, 8.267], [6.161, 8.905, 1.46], [3.035, 7.983, 2.359]], "Ni": [[11.0, 5.133, 6.295], [3.527, 4.484, 7.905], [9.591, 1.303, 11.055], [7.229, 0.355, 4.701], [10.18, 0.518, 7.303], [0.735, 7.276, 8.134], [9.777, 3.385, 3.936], [10.729, 2.18, 1.667], [2.825, 10.134, 0.801], [10.345, 10.454, 3.147], [3.91, 6.06, 5.945], [10.188, 5.717, 8.494], [6.492, 10.49, 10.797], [2.286, 3.854, 10.359], [10.994, 4.452, 10.544], [9.511, 8.422, 4.446], [4.691, 0.651, 0.303], [0.564, 2.209, 10.839], [3.073, 5.56, 1.138], [3.802, 2.867, 3.567], [4.23, 9.981, 10.099], [2.091, 1.346, 1.523], [9.687, 0.82, 5.017], [6.189, 6.765, 10.619], [1.68, 10.49, 2.936], [3.646, 1.827, 7.633], [8.454, 10.578, 0.879], [0.757, 4.372, 4.193], [7.389, 3.137, 9.105], [4.754, 7.37, 4.072], [2.753, 0.973, 4.682], [8.066, 7.151, 8.224], [4.192, 5.44, 10.301], [1.251, 2.525, 8.378], [10.401, 6.07, 0.993], [1.037, 6.365, 2.557], [5.804, 3.083, 7.161], [10.832, 9.55, 7.892], [7.834, 6.386, 1.197], [7.575, 2.779, 4.777], [6.38, 4.253, 0.157], [6.056, 10.356, 6.652], [1.79, 9.049, 6.955], [4.698, 8.284, 6.447], [7.968, 9.854, 3.273], [7.918, 8.393, 10.732], [6.33, 0.151, 2.249], [7.597, 5.02, 3.69], [0.731, 8.402, 0.865], [7.355, 7.48, 3.332]]}}, "structure_relaxed_by_dft": {"cubic_cell_side_angstrom": 11.258, "positions_angstrom": {"Al": [[5.908, 9.757, 4.493], [0.008, 10.047, 5.34], [3.039, 5.049, 3.394], [3.936, 7.973, 11.041], [0.439, 8.397, 3.326], [11.246, 0.394, 9.331], [6.429, 2.815, 2.844], [10.724, 2.601, 6.172], [1.169, 4.961, 8.187], [3.822, 10.189, 7.701], [10.002, 7.324, 6.539], [3.976, 11.107, 2.734]], "Hf": [[5.537, 0.773, 8.945], [6.998, 1.591, 0.255], [8.428, 4.591, 6.502], [1.5, 6.407, 10.746], [5.778, 5.921, 7.744], [10.102, 7.77, 9.89], [8.498, 9.868, 6.289], [2.631, 1.211, 10.122], [7.932, 1.528, 7.083], [9.379, 8.359, 1.644], [2.308, 3.517, 5.794], [0.647, 1.465, 3.764], [1.7, 0.584, 6.858], [1.619, 9.38, 9.694], [7.988, 5.503, 9.944], [1.241, 3.949, 1.363], [5.619, 5.825, 2.236], [5.979, 8.691, 9.019], [4.995, 3.73, 9.808], [1.392, 6.636, 5.3], [4.968, 1.277, 5.736], [7.243, 7.122, 5.424], [3.052, 9.395, 5.091], [5.46, 4.384, 5.115], [9.923, 5.941, 3.709], [8.762, 1.145, 2.726], [0.094, 10.929, 0.797], [9.122, 3.946, 1.205], [9.91, 2.952, 8.963], [4.113, 2.801, 1.265], [8.572, 10.644, 9.518], [3.127, 7.356, 7.857], [6.071, 8.997, 1.619], [3.018, 7.872, 2.409]], "Ni": [[11.004, 4.987, 6.22], [3.62, 4.643, 7.64], [9.545, 1.301, 11.093], [7.228, 0.422, 4.825], [10.221, 0.425, 7.268], [0.608, 7.294, 8.141], [9.727, 3.3, 3.907], [10.86, 2.151, 1.7], [2.77, 10.002, 0.821], [10.374, 10.432, 3.08], [3.882, 6.349, 5.615], [10.01, 5.625, 8.39], [6.396, 10.401, 10.829], [2.378, 3.934, 10.069], [11.029, 4.66, 10.381], [9.575, 8.399, 4.401], [4.588, 0.451, 0.482], [0.472, 2.34, 10.776], [3.462, 5.342, 0.827], [3.803, 2.719, 3.755], [4.07, 10.138, 10.059], [2.153, 1.156, 1.551], [9.684, 0.711, 4.993], [5.88, 6.505, 11.017], [1.67, 10.345, 3.021], [3.616, 2.236, 7.909], [8.368, 10.551, 0.95], [0.697, 4.22, 3.959], [7.433, 2.902, 9.366], [4.952, 7.593, 3.994], [2.787, 0.736, 4.589], [8.051, 7.446, 8.046], [3.961, 5.996, 9.73], [1.101, 2.527, 8.303], [10.464, 6.113, 0.932], [1.042, 6.258, 2.473], [5.94, 3.244, 7.363], [10.516, 9.423, 8.01], [7.939, 6.232, 1.143], [7.563, 2.766, 4.917], [6.535, 4.106, 0.613], [6.198, 10.562, 6.95], [1.514, 9.196, 7.032], [5.232, 8.343, 6.502], [8.004, 9.892, 3.385], [7.765, 8.224, 10.823], [6.299, 0.259, 2.457], [7.654, 4.889, 3.576], [0.777, 8.377, 0.856], [7.498, 7.47, 3.123]]}}, "run_times": ["melt and quench on the learned potential PET-MAD-S 1.6, 6 runs (96 to 104 atoms): 3,994 to 4,606 s each on 4 vCPUs (Intel Xeon).", "tight r²SCAN relaxation in our DFT code, 6 runs (96 to 104 atoms): 42 to 99 s each on 16 vCPUs (AMD EPYC).", "r²SCAN relaxations in our DFT code at a strain of each sign, 26 runs (96 to 104 atoms): 66 to 294 s each on 16 vCPUs (AMD EPYC, Intel Xeon)."]}